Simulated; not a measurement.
{"formula": "Sc5Pd4Au", "space_group": "P4/mmm", "property": "Mössbauer parameters", "of": {"nucleus": "197Au"}, "method": {"name": "r²SCAN", "program": "dft", "known_error": "Those of linear gold(I) were 11 to 38% too small, and those of square-planar gold(III) up to 1.9 mm/s off, most of all where the measured one is near zero."}, "notes": ["Spin–orbit coupling is left out, which can move the gradients at and beside Au. In our tests it moved some heavy elements' by next to nothing, and Bi's in Bi₂Se₃ by over half.", "The line was fitted to shifts from −1.47 to +2.45 mm/s, so one outside that range may be further off."], "values": {"sites": {"Au": {"isomer_shift_mm_per_s": null, "quadrupole_splitting_mm_per_s": -0.14, "Vzz_1e21_V_per_m2": -1.31, "asymmetry": 0, "Vzz_axis": "along c"}}}, "structure": {"cell": {"a": 3.312, "c": 16.562}, "sites": [["Sc", "1a", 0, 0, 0], ["Sc", "2g", 0, 0, 0.1973], ["Sc", "2g", 0, 0, 0.3948], ["Pd", "2h", 0.5, 0.5, 0.0983], ["Pd", "2h", 0.5, 0.5, 0.2959], ["Au", "1d", 0.5, 0.5, 0.5]], "relaxed_in": "r²SCAN", "starting_structure": "a calculated one from the Alexandria database"}, "ground_state": {"method": "r²SCAN", "program": "dft", "energy_above_hull_meV_per_atom": 3, "magnetic_order": "none"}, "notes_on_the_results": {"notes": ["The parameters are for atoms at rest. Velocities are for the γ ray of 77.3 keV. The splitting has the sign of eQVzz, for the ground level's tabulated quadrupole moment Q of +547 mb (Stone, IAEA, INDC(NDS)-0833, 2021).", "At Au the isomer shift comes out as +5.94 mm/s.", "At Au, a coarser mesh of k-points changes the quadrupole splitting by 0.01 mm/s.", "By Löwdin's projections in the DFT code, Au's d orbitals hold 9.60 electrons, and dxy + dx²−y² − (dxz + dyz)/2 − dz² is +0.01, with z along the axis of Vzz. These counts move charge from anions to cations, so they compare only between sites with like neighbours, and to about 0.03 electron. A positive imbalance makes Vzz more positive, but uneven p orbitals, which aren't counted, often outweigh it.", "The isomer shift is against a source in Pt, from the density at the nucleus by a straight line that is fitted to the measured shifts of 12 sites. It misses those by nearly a fifth of their range, so the shift isn't given as a value."]}, "run_times": {"this_property": ["r²SCAN single point with electric field gradients (10 atoms, 2,166 k-points): 2.1 min on 4 vCPUs (Intel Xeon).", "r²SCAN single point with electric field gradients on a coarser k-mesh as a check (10 atoms, 1,024 k-points): 36 s on 4 vCPUs (Intel Xeon).", "r²SCAN single point (10 atoms, 484 k-points): 27 s on 4 vCPUs (AMD EPYC).", "Together these used 13 vCPU-minutes."]}}